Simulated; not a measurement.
{"formula": "Tl2SrO4", "space_group": "Pnma", "property": "lattice thermal conductivity", "of": {"temperature_K": 300}, "method": {"name": "the phonons' Boltzmann equation with three-phonon, four-phonon and isotope scattering, and wave-like tunnelling between branches, on forces from r²SCAN", "program": "Our DFT code, phono3py 4.13 and FourPhonon 1.3, with our own scripts for the force constants", "known_error": "In our test of r²SCAN near 300 K on 7 crystals with such strongly damped phonons, it was typically a factor of 1.4 from the measured value, and mostly too low."}, "notes": ["The conductivity is a mean over directions, for the perfect lattice as it is at 0 K, whether or not that survives to this temperature.", "The force constants were fitted to the forces in 50 randomly displaced supercells, with Born charges found by perturbation theory in our DFT code with r²SCAN.", "The strongest bonds set the cubic forces' share, which says little of a loosely held atom.", "The carriers' medians are weighted by the heat that each mode carries, and that of the free path needn't be the product of the other two. These medians follow whichever modes still carry the heat, so more scattering can raise them.", "Branches are counted from the lowest at each wavevector.", "The phonons' mesh has 195 wavevectors, and a listed mode's share of the heat is that of all its equivalent wavevectors together. The modes nearest Γ also stand for the longer waves that the mesh misses, so their shares, and those of the lowest frequencies, depend on the mesh.", "Tunnelling between branches is in the conductivity, and is left out of the shares of the heat and of the medians.", "An element's sites are numbered in the order in which the structure lists them.", "Wavevectors q are in the reciprocal axes of the conventional cell.", "The vibrations are calculated without spin–orbit coupling, which can shift them with such heavy atoms."], "caution": "Some of these results are doubtful; see the notes after them.", "structure": {"cell": {"a": 10.076, "b": 3.43, "c": 11.767}, "sites": [["Tl", "4c", 0.0769, 0.25, 0.3907], ["Tl", "4c", 0.0789, 0.25, 0.8917], ["Sr", "4c", 0.246, 0.25, 0.1514], ["O", "4c", 0.0864, 0.25, 0.5745], ["O", "4c", 0.2883, 0.25, 0.8211], ["O", "4c", 0.3748, 0.25, 0.5233], ["O", "4c", 0.4817, 0.25, 0.2795]], "relaxed_in": "r²SCAN", "starting_structure": "a measured one from the Crystallography Open Database"}, "values": {"conductivity_W_per_m_K": 2.5, "conductivity_by_axis_W_per_m_K": {"a": 1.9, "b": 3.7, "c": 1.9}, "isotopically_pure_conductivity_W_per_m_K": 2.5, "conductivity_in_100_nm_grains_W_per_m_K": 2.1, "conductivity_by_axis_within_one_100_nm_grain_W_per_m_K": {"a": 1.6, "b": 3.2, "c": 1.6}, "frequency_below_which_heat_is_carried_in_100_nm_grains_cm-1": {"50%": 62, "90%": 164}, "percent_of_heat_by_the_lowest_three_branches_in_100_nm_grains": 37, "lattice_thermal_diffusivity_mm2_per_s": 1.0, "isochoric_heat_capacity_MJ_per_m3_K": 2.48, "heat_carriers": {"median_free_path_nm": 10, "median_speed_km_per_s": 1.9, "median_lifetime_ps": 6.3, "percent_of_heat_capacity_that_carries_half_the_heat": 1.7}, "frequency_below_which_heat_is_carried_cm-1": {"50%": 53, "90%": 144}, "percent_of_heat_by_frequency_cm-1": {"0 to 50": 45, "50 to 100": 34, "100 to 150": 12, "150 to 200": 3, "200 to 250": 1, "250 to 300": 2, "over 300": 4}, "percent_of_heat_by_branch": {"1": 15, "2": 18, "3": 12, "4": 5, "5": 7, "6": 2, "7 to 84": 42}, "modes_that_carry_the_most_heat": [{"branch": 3, "at": "q = (0, 1/13, 0)", "equivalent_wavevectors": 2, "frequency_cm-1": 34, "speed_km_per_s": 4.4, "lifetime_ps": 20, "percent_of_heat": 3.3}, {"branch": 3, "at": "q = (1/5, 1/13, 0)", "equivalent_wavevectors": 4, "frequency_cm-1": 42, "speed_km_per_s": 4.0, "lifetime_ps": 12, "percent_of_heat": 2.9}, {"branch": 3, "at": "q = (1/5, 0, 0)", "equivalent_wavevectors": 2, "frequency_cm-1": 28, "speed_km_per_s": 4.1, "lifetime_ps": 21, "percent_of_heat": 2.6}, {"branch": 2, "at": "q = (1/5, 1/13, 1/3)", "equivalent_wavevectors": 8, "frequency_cm-1": 32, "speed_km_per_s": 2.2, "lifetime_ps": 15, "percent_of_heat": 2.2}, {"branch": 2, "at": "q = (0, 1/13, 1/3)", "equivalent_wavevectors": 4, "frequency_cm-1": 27, "speed_km_per_s": 2.2, "lifetime_ps": 24, "percent_of_heat": 2.0}, {"branch": 5, "at": "q = (1/5, 0, 1/3)", "equivalent_wavevectors": 4, "frequency_cm-1": 51, "speed_km_per_s": 3.3, "lifetime_ps": 9.6, "percent_of_heat": 1.9}, {"branch": 5, "at": "q = (0, 1/13, 1/3)", "equivalent_wavevectors": 4, "frequency_cm-1": 52, "speed_km_per_s": 3.5, "lifetime_ps": 7.9, "percent_of_heat": 1.8}, {"branch": 2, "at": "q = (0, 1/13, 0)", "equivalent_wavevectors": 2, "frequency_cm-1": 17, "speed_km_per_s": 2.2, "lifetime_ps": 37, "percent_of_heat": 1.6}], "heat_capacity_weighted_anharmonic_linewidth_percent_of_frequency": 4.3, "cubic_forces_at_classical_thermal_displacements_percent_of_harmonic": 19, "four_phonon_percent_of_heat_carrying_phonons_scattering": 8, "tunnelling_percent_of_conductivity": 18}, "ground_state": {"method": "r²SCAN", "program": "our DFT code", "energy_above_hull_meV_per_atom": 0, "magnetic_order": "none"}, "notes_on_the_results": {"notes": ["The conductivity would be 9% higher without four-phonon scattering, and 1% lower in the relaxation-time approximation.", "Our own correction for the longest sound waves, which phono3py's mesh samples poorly, gives 10% of the conductivity.", "The grains' walls are taken to scatter every phonon. The conductivity in grains includes 0.45 W/(m K) of tunnelling, which was calculated again with the walls' scattering added to the modes' widths. The values by axis within one grain include tunnelling.", "Tunnelling isn't calculated again for the mean values without four-phonon scattering and with one isotope of each element, but is held at 0.45 W/(m K).", "By the fitted force constants, the lowest optical mode at Γ is 45 cm⁻¹, moving the atoms mostly along b, with 94% of its kinetic energy on Tl (93% on Tl1); and the lowest mode of the waves that double the cell, at q = (0, 0, 1/2), is 29 cm⁻¹, moving the atoms mostly along b, with 78% of its kinetic energy on Tl (50% on Tl1 and 28% on Tl2) and 13% on Sr. Under 40 cm⁻¹ the fit can be off by tens of cm⁻¹, and can hide a weak instability. A mode can be low because its atoms are heavy, so these shares needn't show which atom is held most loosely.", "At 300 K its phonons are strongly damped. Heat then also shifts their frequencies, which is left out, and can change the value by a third or more.", "A separate calculation of its harmonic spectrum, by frozen waves, found no imaginary mode at its own wavevectors.", "The remaining notes are on the crystal's structure and ground state.", "Only estimates put some other structures of this formula higher, so one may still be lower. They rest partly on a stored DFT result in ABINIT's r²SCAN, shifted by a fit to the scale of our DFT code's r²SCAN, and partly on a structure that a learned potential relaxed, and DFT didn't.", "In r²SCAN, a gap as narrow as this crystal's is often half the real one, or less."]}, "run_times": {"this_property": ["Drawing of randomly displaced supercells: 4 s on 4 vCPUs (Intel Xeon).", "Our DFT code, r²SCAN single point, 54 runs: from 13 s (112 atoms, 7 k-points) to 4.4 min (140 atoms, 18 k-points) on 16 vCPUs, summing to 84 min.", "Our DFT code, r²SCAN DFPT permittivity and Born charges with their ground state (28 atoms, 96 k-points, further k-points of its own for the field's response): 8.4 min on 16 vCPUs (Intel Xeon).", "phono3py and FourPhonon, phonon Boltzmann transport with three-phonon scattering and randomly sampled four-phonon processes, after a fit of force constants to given forces (28 atoms, 195 three-phonon q-points): 5.5 min on 16 vCPUs (AMD EPYC).", "Together these used 26 vCPU-hours."]}}